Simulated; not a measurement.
{"formula": "Cs4PtP2", "space_group": "R-3m", "property": "band gap", "method": {"name": "HSE06, without phonons or spin–orbit coupling", "program": "dft", "known_error": "In our one test on a magnet of a 4d or 5d metal HSE06's gap was about 2 eV wider than the measured one, and in 44 magnetic insulators of 3d metals it missed by 0.7 eV on average."}, "notes": ["Whether the gap is direct is judged in the zone of the magnetic cell, which is twice as large as the crystal's primitive cell and folds its bands.", "Spin–orbit coupling, which is left out, may change this gap.", "The remaining notes are on the crystal's structure and ground state.", "A non-collinear magnetic order, of which none was calculated, may be lower.", "The magnetic orders were compared without spin–orbit coupling, which is strong on Pt, and can change which is lowest.", "r²SCAN+rVV10 can choose the wrong magnetic order, or give one to a crystal that really has none."], "caution": "Some of these results are doubtful; see the notes after them.", "structure": {"cell": {"a": 6.036, "c": 27.31}, "sites": [["Cs", "6c", 0, 0, 0.2124], ["Cs", "6c", 0, 0, 0.3714], ["Pt", "3a", 0, 0, 0], ["P", "6c", 0, 0, 0.0822]], "relaxed_in": "r²SCAN+rVV10", "starting_structure": "a calculated one, made by putting other elements into a structure from the Materials Project or the Crystallography Open Database and relaxing it with the learned potential PET-OMat"}, "values": {"band_gap_eV": 0.99, "gap_type": "indirect", "least_direct_gap_eV": 1.1, "band_gap_with_spin_orbit_eV": null, "sizes_of_the_largest_moments_within_atomic_spheres_μB": {"Pt": 0.51, "P": 0.22}}, "ground_state": {"method": "r²SCAN+rVV10", "program": "dft", "energy_above_hull_meV_per_atom": 21, "band_gap_eV": 0.48, "band_gap_with_spin_orbit_eV": 0.41, "magnetic_order": "antiferromagnetic"}, "notes_on_the_results": {"notes": ["HSE06 can hold up moments and open a false gap in a compound of a 4d or 5d metal that is really a metal, as many ruthenates and molybdates are.", "HSE06 with spin–orbit coupling isn't set up here for magnets. The change that the coupling makes in r²SCAN+rVV10 would leave a gap of 0.92 eV, but what it does to this partly filled shell there needn't hold in HSE06.", "The remaining notes are on the crystal's structure and ground state.", "In its magnetic order, a distortion strains the crystal by up to 0.2%, which is averaged out in the structure that is given."]}, "run_times": {"this_property": ["HSE06 single point with band energies (14 atoms, 18 k-points, bands at 7 k-points, spin-polarised): 38 s on 32 vCPUs (Intel Xeon).", "HSE06 single point (14 atoms, 18 k-points, spin-polarised): 22 s on 32 vCPUs (Intel Xeon).", "Together these used 32 vCPU-minutes."]}}